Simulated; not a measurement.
{"formula": "Y4Sc3Pd2", "space_group": "C2/m", "property": "relaxed structure and formation energy", "method": {"name": "r²SCAN", "program": "dft", "known_error": "On alloys and other crystals with few anions or none in our tests, it missed measured formation enthalpies by 0.05 eV per atom and volumes by 1.5% on average. Its competing phases and elements may have used any of our builds. Put on one zero, their energies agreed within 0.13 meV per atom in nine of ten, but about one magnetic run in fifty ended in another state."}, "notes": ["A learned potential took the relaxation's first steps, and DFT finished it. No distortion of lower symmetry was looked for, except any that an order of spins or orbitals brings, so the crystal may be unstable against one.", "The hull is built from a list of measured and predicted phases of these elements, in the same method. Most of those were relaxed by a learned potential and then loosely by DFT, which in a few left the potential's cell as it was.", "In our tests the cohesive energies of 22 transition metals missed by 0.4 eV per atom on average, and a compound carries its elements' errors in proportion.", "The states at the Fermi level are averaged over about 0.1 eV.", "A label such as Y1 counts that element's sites, in the structure's order.", "The formation energy is relative to hcp Y (ferromagnetic in r²SCAN, unlike the real metal; the moments lower that metal by about 40 meV per Y atom), hcp Sc (ferromagnetic in r²SCAN, unlike the real metal; the moments lower that metal by about 40 meV per Sc atom) and fcc Pd (ferromagnetic in r²SCAN, unlike the real metal; the moments lower that metal by about 10 meV per Pd atom).", "Our list of phases has no other structure of this formula, so none was compared.", "r²SCAN can give a metal moments that are too large, or that the real one lacks, and can choose the wrong order."], "values": {"formation_energy_eV_per_atom": -0.359, "energy_above_hull_meV_per_atom": 80, "cohesive_energy_eV_per_atom": 4.44, "band_gap_eV": 0.0, "states_at_fermi_level_per_eV_per_atom": 1.13, "unenhanced_sommerfeld_coefficient_mJ_per_K2_per_mol_of_atoms": 2.66, "density_g_per_cm3": 4.92, "volume_Å3_per_atom": 26.36, "magnetic_order": "antiferromagnetic", "kind_of_order_is_decided_in_this_method": true, "net_moment_μB_per_formula_unit": 0.0, "dimensions_of_bonding": 3, "is_polar": false, "nearest_neighbours_Å": {"Sc–Pd": 2.74, "Y–Pd": 2.88, "Y–Sc": 3.45}, "neighbours": {"Y1": "3 Pd (2 at 2.88 and 1 at 3.07 Å), 3 Sc (2 at 3.45 and 1 at 3.57 Å) and 7 Y at 3.58 to 3.66 Å", "Y2": "6 Sc (2 at 3.48, 2 at 3.60 and 2 at 3.62 Å), 7 Y (5 at 3.58 to 3.66 and 2 at 4.22 Å) and 2 Pd at 3.73 and 3.82 Å", "Sc1": "4 Pd at 2.74 Å, 4 Sc (2 at 3.41 and 2 at 3.58 Å) and 6 Y (2 at 3.57 and 4 at 3.62 Å)", "Sc2": "2 Pd at 2.74 Å (82° apart), 4 Sc (1 at 3.07, 1 at 3.41 and 2 at 3.58 Å) and 6 Y (2 at 3.45, 2 at 3.48 and 2 at 3.60 Å)", "Pd": "4 Sc at 2.74 Å, 5 Y (3 at 2.88 to 3.07 and 2 at 3.73 to 3.82 Å) and 2 Pd at 3.58 Å"}, "lowest_mixture_of_other_formulas": [{"formula": "Sc2Pd", "space_group": "Fd-3m", "share_of_atoms": 0.333, "formation_energy_eV_per_atom": -0.662, "structure_is_from": "the Materials Project"}, {"formula": "YScPd", "space_group": "Pnma", "share_of_atoms": 0.333, "formation_energy_eV_per_atom": -0.655, "structure_is_by_analogy": true}, {"formula": "Y", "share_of_atoms": 0.333}], "energy_above_that_mixture_meV_per_atom": 80}, "structure": {"cell": {"a": 16.523, "b": 3.578, "c": 8.791, "beta": 114.09}, "sites": [["Y", "4i", 0.2363, 0, 0.1693], ["Y", "4i", 0.3761, 0, 0.6164], ["Sc", "2a", 0, 0, 0], ["Sc", "4i", 0.0678, 0, 0.6821], ["Pd", "4i", 0.3914, 0, 0.0616]], "relaxed_in": "r²SCAN", "before_relaxation": {"source": "a calculated one from the Alexandria database", "space_group": "C2/m", "cell": {"a": 16.419, "b": 3.606, "c": 8.613, "beta": 112.4}, "sites": [["Y", "4i", 0.2364, 0, 0.173], ["Y", "4i", 0.381, 0, 0.6179], ["Sc", "2a", 0, 0, 0], ["Sc", "4i", 0.0665, 0, 0.6783], ["Pd", "4i", 0.3881, 0, 0.0628]]}}, "run_times": {"relaxation_and_ground_state": ["The learned potential PET-MAD, first guess at the structure, which DFT may not use (9 atoms): 17 s on 4 vCPUs (Intel Xeon).", "r²SCAN single point, 2 runs (9 atoms): 23 s (160 k-points, light settings) and 51 s (60 k-points, spin-polarised) on 4 vCPUs (AMD EPYC).", "r²SCAN single point, 17 runs (spin-polarised): from 18 s (9 atoms, 160 k-points, light settings) to 4.2 min (36 atoms, 48 k-points, light settings) on 16 vCPUs, summing to 18 min.", "r²SCAN relaxation, 2 runs (9 atoms, 192 k-points, spin-polarised): 50 s (5 steps) and 64 s (8 steps) on 16 vCPUs (AMD EPYC).", "r²SCAN single point with band energies (9 atoms, 450 k-points, bands at 239 k-points, spin-polarised): 92 s on 16 vCPUs (AMD EPYC).", "Together these used 5.7 vCPU-hours."]}}